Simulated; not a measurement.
{"formula": "Ni7PtSi8", "space_group": "P-1", "property": "vacancy", "of": {"defect": "Si vacancy", "site": ["Si", "2i", 0.2114, 0.6211, 0.1369], "charge": 0}, "method": {"name": "r²SCAN supercell, relaxed in a fixed cell", "program": "dft", "known_error": "In 25 pure metals the vacancy's energy was 0.3 eV from the measured one on average and up to 1.1 eV off; no alloy or metallic compound was checked, and of magnetic compounds only two oxides, whose O vacancies were 0.3 and 0.9 eV too high."}, "notes": ["It is in a supercell of 64 atoms that repeats every 8.8 Å.", "In the compound the chemical potential of Si is at most its element's, and wherever it is lower, the vacancy costs less by as much.", "An element's sites are numbered in the order in which the structure lists them.", "The values leave out spin–orbit coupling."], "values": {"formation_energy_with_its_atom_put_in_its_element_eV": 1.34, "the_same_with_no_atom_moved_eV": 1.68, "element_as": "Si (space group Fd-3m)", "change_of_net_moment_muB": 0.0}, "structure": {"cell": {"a": 7.656, "b": 7.673, "c": 8.5, "alpha": 114.29, "beta": 114.22, "gamma": 95.03}, "sites": [["Ni", "2i", 0.0292, 0.3394, 0.3762], ["Ni", "2i", 0.1637, 0.9691, 0.6253], ["Ni", "2i", 0.2244, 0.914, 0.1265], ["Ni", "2i", 0.279, 0.5909, 0.8706], ["Ni", "2i", 0.3424, 0.53, 0.3794], ["Ni", "2i", 0.4132, 0.2199, 0.1277], ["Ni", "2i", 0.4682, 0.1573, 0.6195], ["Pt", "2i", 0.0911, 0.2807, 0.8744], ["Si", "2i", 0.066, 0.6376, 0.386], ["Si", "2i", 0.1123, 0.1903, 0.1305], ["Si", "2i", 0.1407, 0.067, 0.3815], ["Si", "2i", 0.2114, 0.6211, 0.1369], ["Si", "2i", 0.3071, 0.8889, 0.8759], ["Si", "2i", 0.3626, 0.4452, 0.6254], ["Si", "2i", 0.4018, 0.3054, 0.8744], ["Si", "2i", 0.4431, 0.8617, 0.6256]], "relaxed_in": "r²SCAN", "starting_structure": "an ordered model of a disordered alloy, made by putting other elements into a structure from the Materials Project or the Crystallography Open Database and relaxing it with the learned potential PET-OMat"}, "ground_state": {"method": "r²SCAN", "program": "dft", "energy_above_hull_meV_per_atom": 6, "magnetic_order": "none"}, "notes_on_the_results": {"notes": ["Of the sites that DFT relaxed, the cheapest is Si4.", "Relaxing moves the nearest atoms: 4 Ni by 0.04 Å outwards on average; 2 Pt by under 0.01 Å on average; 1 Si by 0.09 Å inwards.", "A learned potential (PET-OMat) gave DFT its first guesses, and found no other low minimum by pushing the atoms around this vacancy. Also relaxed: Si7, 0.05 eV higher (its largest move is Si's 0.15 Å); Si3, 0.12 eV higher (its largest move is Si's 0.13 Å); Si2, 0.15 eV higher (its largest move is Si's 0.14 Å); Si6, 0.20 eV higher; Si1, 0.22 eV higher; Si5, 0.35 eV higher; Si8, 0.35 eV higher. Part of that comparison is only on the relaxation's coarser k-points."]}, "run_times": {"this_property": ["The learned potential PET-OMat, relaxations of a supercell with a vacancy (63 atoms, 8 defect positions): 68 s on 16 vCPUs (Intel Xeon).", "r²SCAN relaxation in a fixed cell, 5 runs (63 atoms, 3×3×3 k-mesh, 4 steps): 5 to 6 s each on one H100 GPU, summing to 26 s.", "r²SCAN relaxation in a fixed cell, 4 runs (3×3×3 k-mesh): from 67 s (63 atoms, 4 steps) to 98 s (64 atoms, 5 steps) on 16 vCPUs, summing to 5.5 min.", "r²SCAN single point, 20 runs: from 42 s (63 atoms, 3×3×3 k-mesh) to 6.7 min (63 atoms, 200 k-points) on 16 vCPUs, summing to 49 min.", "r²SCAN single point, 8 runs (63 atoms): from 4 s (3×3×3 k-mesh) to 11 s (200 k-points) on one H100 GPU, summing to 55 s.", "r²SCAN single point, 2 runs: 35 s (32 atoms, 54 k-points) and 2.6 min (63 atoms, 3×3×3 k-mesh) on 4 vCPUs.", "Together these used 15 vCPU-hours and 81 s of an H100.", "Its runs, timed or not, include those on the perfect crystal, but not any shared ones behind its element's energy."]}}